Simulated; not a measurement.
{"material": "P6₃/mmc Ho(10-11) on P2₁3 RhSi(100)", "family": "joints between two conductors", "design": {"substrate": "RhSi", "film": "Ho", "fit": 1}, "method": "One abrupt interface between two stoichiometric slabs in vacuum, at 0 K, with the film strained to the substrate. Indices are on the axes of each space group's standard setting. Each crystal was relaxed beforehand in r²SCAN+rVV10 in VASP. The learned potential PET-MAD ranked its faces and endings, and with D3 chose the arrangement, and but for magnetic metals and some other magnets set the film's thinning and inner displacements and each slab's far face, which DFT holds as they are. r²SCAN+rVV10 in our DFT code (PAW, 480 eV, dipole correction) relaxed up to 6 Å on each side of the interface, and the same atoms of each slab alone, for up to three pairs of endings. The values are those of the pair with the highest work of separation less the cost of its two cuts, which is the potential's less what the bare slabs gain in DFT.", "check_against_measurements": {"summary": "The works were compared with published values for 30 pairs. The 6 pairs of solid elements, whose values rest on estimated surface energies, were 0.27 J/m² off (root mean square), but the 24 of a metal on a carbide, nitride or boride, mostly measured as liquid drops and then raised by 28% (the median by which the solid metals' calculated surface energies exceed their liquids' measured surface tensions), were 1.3 J/m² too high on average, and their differences hardly beat predicting none (1.15 against 1.26 J/m²). The work functions of 41 faces, nearly all of elements, were 0.31 eV off, and 0.11 eV too low on average. Works between other compounds, and the distance, are unchecked. About a fifth of the library was added after this comparison: most of its magnets, ordered alloys and semimetals, every crystal of over 24 atoms, and those with Pr, Nd or a noble gas.", "properties": {"work of separation": {"bar": "missed, with an error in a change of 1.18 J/m², against a bar of 0.45 and 1.44 for predicting no change", "least_change_taken_as_resolved": "1.45 J/m²"}, "contact potential": {"bar": "missed, with an error in a change of 0.41 eV, against a bar of 0.30 and 0.82 for predicting no change", "least_change_taken_as_resolved": "0.45 eV"}}}, "known_limit": "Where our DFT code holds a lanthanide's 4f shell in the core, it uses pslibrary's PAW files with an added f projector. That projector was set by agreement with VASP, so a repeat in VASP isn't wholly independent.", "warnings": ["The 4f electrons of Ho are held in the core, as for a trivalent atom, by pslibrary's PAW files with an added f projector that was set by agreement with VASP.", "Nothing tests how far the two crystals would react in time, or whether this interface could be grown. Other faces, endings or oxygen contents can give very different values."], "substrate": {"formula": "RhSi", "space_group": "P2_13", "lattice_lengths_A": [4.678, 4.678, 4.678], "face": "(100)", "cells_in_the_ending": 1, "outer_planes_before_relaxing": "RhSi, RhSi at 0.9 Å, RhSi at 2.3 Å", "on_the_relaxed_bare_face": "each element's outermost atom lies at a depth of 0.0 Å for Rh and 0.0 Å for Si", "bare_work_function_eV": 4.6}, "film": {"formula": "Ho", "space_group": "P6_3/mmc", "lattice_lengths_A": [3.595, 3.595, 5.544], "face": "(10-11)", "cells_in_the_ending": 1, "outer_planes_before_relaxing": "Ho, Ho at 0.5 Å, Ho at 2.7 Å", "note": "The lattice lengths are the unstrained crystal's, and the bare levels the strained film's.", "bare_work_function_eV": 3.34}, "fit": "3 cells of Ho(10-11) on 3 of RhSi(100), with [2-1-1-3] along [011], in 65.6 Å² and 90 atoms; the film is strained by +0.8% and −5.0% in the plane and +1.4% along its normal", "values": {"work_of_separation_J_per_m2": 3.47, "shortest_distance_across_A": 2.7, "contact_potential_eV": -1.26}, "standard_errors": {}, "definitions": {"work_of_separation_J_per_m2": "The energy to part the interface into two relaxed slabs, with the film still strained.", "shortest_distance_across_A": "The shortest distance between an atom of the substrate and one of the film.", "contact_potential_eV": "The film's work function less the substrate's, on the bare faces that join."}, "search": ["the learned potential PET-MAD, with D3's dispersion, relaxed 32 placings, and has a work of separation of 3.60 J/m² for this one", "RhSi ends, before relaxing and in one cell of its face, in RhSi, RhSi at 0.9 Å, RhSi at 2.3 Å", "Ho ends, before relaxing and in one cell of its face, in Ho, Ho at 0.5 Å, Ho at 2.7 Å", "the potential has no spin, and was given Y in place of Ho"], "other_endings": [], "bonding": "shortest distance across 2.70 Å (Ho–Rh, the film's atom first); contacts within 1.17 times their covalent radii and 0.7 Å of both atoms' shortest: Ho–Rh 19.8 per nm² at 2.70–3.44 Å, Ho–Si 18.3 per nm² at 2.75–3.49 Å", "structure": {"cell_A": [[4.678, 4.678, 0.0], [-9.355, 4.678, 0.0], [0.0, 0.0, 38.4]], "symbols": "Rh Si Si Rh Rh Si Si Rh Rh Si Si Rh Rh Si Si Rh Rh Si Si Rh Rh Si Si Rh Rh Si Si Rh Rh Si Si Rh Rh Si Si Rh Rh Si Si Rh Rh Si Si Rh Rh Si Si Rh Rh Si Si Rh Rh Si Si Rh Rh Si Si Rh Ho Ho Ho Ho Ho Ho Ho Ho Ho Ho Ho Ho Ho Ho Ho Ho Ho Ho Ho Ho Ho Ho Ho Ho Ho Ho Ho Ho Ho Ho", "substrate_atoms": 60, "positions_from_the_learned_potential_A": [[-2.8, 7.4, 7.34], [-0.51, 6.6, 7.32], [-2.75, 5.09, 7.99], [-5.11, 4.27, 8.12], [-4.25, 6.57, 9.59], [-1.9, 7.45, 9.54], [-4.25, 8.93, 10.4], [-1.91, 5.13, 10.43], [-2.78, 7.47, 11.87], [-0.44, 6.59, 11.88], [-2.78, 5.11, 12.71], [-5.13, 4.22, 12.76], [-4.24, 6.58, 14.18], [-1.92, 7.46, 14.21], [-4.23, 8.92, 15.08], [-1.93, 5.14, 15.03], [-2.83, 7.47, 16.55], [-0.46, 6.59, 16.44], [-2.84, 5.15, 17.35], [-5.15, 4.2, 17.42], [1.88, 2.72, 7.34], [-5.19, 6.6, 7.32], [-7.43, 5.09, 7.99], [4.24, 4.27, 8.12], [0.42, 1.89, 9.59], [-6.58, 7.45, 9.54], [0.43, 4.25, 10.4], [-6.58, 5.13, 10.43], [1.89, 2.8, 11.87], [-5.12, 6.59, 11.88], [-7.46, 5.11, 12.72], [4.22, 4.22, 12.76], [0.46, 1.87, 14.17], [2.77, 2.79, 14.2], [0.46, 4.24, 15.02], [-6.56, 5.13, 15.06], [1.87, 2.84, 16.48], [-5.14, 6.63, 16.53], [-7.46, 5.23, 17.31], [4.24, 4.25, 17.54], [-2.8, 2.72, 7.34], [-0.51, 1.92, 7.32], [1.93, 5.09, 7.99], [-0.44, 4.27, 8.12], [0.42, 6.57, 9.59], [-1.9, 2.77, 9.54], [-4.25, 4.25, 10.4], [2.77, 5.13, 10.43], [-2.78, 2.8, 11.87], [-0.44, 1.91, 11.88], [1.92, 5.11, 12.73], [-0.45, 4.21, 12.75], [0.46, 6.52, 14.14], [-1.89, 2.76, 14.21], [-4.25, 4.24, 15.05], [2.84, 5.14, 15.12], [-2.87, 2.77, 16.46], [-0.49, 1.85, 16.69], [1.8, 5.16, 17.49], [-0.54, 4.19, 17.26], [-3.97, 4.53, 31.08], [-2.15, 7.44, 30.65], [0.24, 6.88, 28.39], [-2.66, 5.18, 27.95], [-1.84, 7.71, 25.52], [-3.19, 2.89, 25.09], [-2.38, 5.55, 22.51], [-5.11, 3.71, 22.28], [-2.63, 3.24, 19.52], [-0.67, 6.06, 19.28], [-2.41, 1.41, 31.08], [-0.59, 4.32, 30.65], [1.8, 3.77, 28.39], [-1.1, 2.07, 27.95], [-0.28, 4.59, 25.52], [3.05, 4.45, 25.09], [-0.8, 2.38, 22.62], [0.99, 5.27, 22.32], [3.38, 4.76, 20.09], [0.9, 2.63, 19.3], [-5.53, 7.65, 31.08], [0.97, 1.2, 30.65], [-6.0, 5.33, 28.39], [-4.22, 8.3, 27.95], [1.28, 1.48, 25.52], [-4.75, 6.01, 25.09], [-3.92, 8.55, 22.86], [-6.77, 6.75, 22.29], [-4.79, 6.11, 19.43], [-7.39, 3.91, 19.75]], "relaxed_positions_A": [[-2.8, 7.4, 7.34], [-0.51, 6.6, 7.32], [-2.75, 5.09, 7.99], [-5.11, 4.27, 8.12], [-4.25, 6.57, 9.59], [-1.9, 7.45, 9.54], [-4.25, 8.93, 10.4], [-1.91, 5.13, 10.43], [-2.78, 7.47, 11.87], [-0.44, 6.59, 11.88], [-2.79, 5.1, 12.72], [-5.14, 4.22, 12.76], [-4.23, 6.56, 14.19], [-1.92, 7.45, 14.23], [-4.25, 8.93, 15.09], [-1.94, 5.11, 15.05], [-2.85, 7.5, 16.54], [-0.48, 6.58, 16.48], [-2.86, 5.18, 17.36], [-5.16, 4.2, 17.43], [1.88, 2.72, 7.34], [-5.19, 6.6, 7.32], [-7.43, 5.09, 7.99], [4.24, 4.27, 8.12], [0.42, 1.89, 9.59], [-6.58, 7.45, 9.54], [0.43, 4.25, 10.4], [-6.58, 5.13, 10.43], [1.89, 2.8, 11.87], [-5.12, 6.59, 11.88], [-7.46, 5.11, 12.73], [4.22, 4.22, 12.76], [0.46, 1.86, 14.17], [2.78, 2.78, 14.22], [0.44, 4.23, 15.04], [-6.56, 5.13, 15.09], [1.82, 2.84, 16.48], [-5.14, 6.61, 16.55], [-7.48, 5.22, 17.36], [4.18, 4.21, 17.57], [-2.8, 2.72, 7.34], [-0.51, 1.92, 7.32], [1.93, 5.09, 7.99], [-0.44, 4.27, 8.12], [0.42, 6.57, 9.59], [-1.9, 2.77, 9.54], [-4.25, 4.25, 10.4], [2.77, 5.13, 10.43], [-2.78, 2.8, 11.87], [-0.44, 1.91, 11.88], [1.91, 5.11, 12.73], [-0.46, 4.22, 12.75], [0.46, 6.52, 14.17], [-1.89, 2.75, 14.24], [-4.27, 4.24, 15.08], [2.83, 5.14, 15.14], [-2.89, 2.76, 16.51], [-0.51, 1.82, 16.76], [1.78, 5.14, 17.5], [-0.57, 4.17, 17.3], [-3.9, 4.62, 30.93], [-2.08, 7.53, 30.5], [0.31, 6.98, 28.24], [-2.59, 5.28, 27.8], [-1.77, 7.8, 25.37], [-3.12, 2.98, 24.95], [-2.37, 5.63, 22.45], [-5.08, 3.77, 22.24], [-2.63, 3.3, 19.51], [-0.61, 6.07, 19.25], [-2.34, 1.5, 30.93], [-0.52, 4.41, 30.5], [1.87, 3.86, 28.24], [-1.03, 2.16, 27.8], [-0.21, 4.69, 25.37], [3.12, 4.54, 24.95], [-0.76, 2.46, 22.53], [1.01, 5.34, 22.29], [3.39, 4.82, 20.07], [0.94, 2.68, 19.28], [-5.46, 7.74, 30.93], [1.04, 1.29, 30.5], [-5.93, 5.42, 28.24], [-4.15, 8.39, 27.8], [1.35, 1.57, 25.37], [-4.68, 6.1, 24.95], [-3.91, 8.62, 22.8], [-6.72, 6.81, 22.24], [-4.82, 6.16, 19.41], [-7.33, 3.94, 19.79]], "largest_force_eV_per_A": 0.028}, "run_times": ["structure search with the learned potential PET-MAD and D3 (90 atoms): 157 s on 16 vCPUs (Intel Xeon).", "r²SCAN+rVV10 relaxation of a slab in our DFT code, 3 runs (30 to 90 atoms): 83 to 674 s each on 16 vCPUs (Intel Xeon).", "r²SCAN+rVV10 single point of a slab in our DFT code, 3 runs (30 to 90 atoms): 112 to 208 s each on 16 vCPUs (Intel Xeon)."]}